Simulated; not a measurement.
{"title": "A matched pair for the selective deposition of Co: Co(CO)₃(NO), with BuSH as the inhibitor, on Cu(111) and on SiOCH", "precursor": "Co(CO)₃(NO) [tricarbonyl(nitrosyl)cobalt]", "inhibitor": "BuSH [butanethiol]", "co-reactant": "H₂ [hydrogen]", "series": ["Selective deposition: each precursor, after BuSH [butanethiol], on two surfaces. The first is bare Cu(111), and the second is methylated amorphous SiO₂ (a model of SiOCH), with 2.8 Si–CH₃ and 1.4 OH per nm²"], "method": "Plane-wave PAW DFT, on periodic slabs. Learned potentials quenched any glass and proposed the poses and paths, and r²SCAN+rVV10 refined the lowest, so it gives the structures, bond lengths and charges. The other functionals' energies are single points on those structures, with hybrids only where the slab has a gap. A lower pose or path may exist, and only a few sorts of first reaction were searched. On a layer those were up to three sorts at what is left of the surface, and one attack on the inhibitor.", "known_errors": "Such calculations failed our test of whether they predict a measured selectivity. A kinetic rule, which we fixed beforehand, turned their energies into a call of growth on one surface, on the other, or with no selectivity. It was right for 22 of 50 published cases (44%), where always saying “no selectivity” is right for 25. Of the 25 selective cases it got 6 and had 3 backwards, and it called 9 of the other 25 selective. Where all the functionals agreed it was right for 19 of 38. On 24 further cases it got 11, as does that same guess. This tests the slabs, the energies and that rule together, and says nothing of any one energy's accuracy. The simpler comparisons of rates that are given here weren't tested themselves, and neither they nor the methods' agreement should be read as a forecast of whether or where a film grows. Each surface is one small, ideal patch, which is taken to stay as it is. A rate is that of the most reactive site that was found, however scarce, so a face with few such sites can seem as reactive as one with many. Steps, grain boundaries, dirt, later reactions, the precursor's decomposition in the gas and the growth of nuclei are left out, so a ratio of first steps' rates isn't a film's selectivity. This method's transition states missed our check against measurements: r²SCAN+rVV10 put 18 of 19, mostly of small molecules on silicon and metals, lower against the gas than experiments do, and was off by 0.38 eV on average (76% of their mean size, or 3.7 decades in a rate at 250 °C), and rev-vdW-DF2 by 0.30 eV (59%). A second check judged r²SCAN+rVV10's mean errors by pass marks that we fixed beforehand. Its measurements are mostly of small molecules, and its desorptions mostly of weakly bound ones, near 200 K. The 55 free-energy barriers to desorption from metals were 22% off, mostly too high, which passes, but is no better than guessing one value for all (rev-vdW-DF2 was 30% off, mostly too low, and misses). Without Au and Ag r²SCAN+rVV10's error is 32%, which would miss. The 31 on bare oxides and graphite were 18% off, which passes (rev-vdW-DF2 was 29% off, and misses). The 20 prefactors of desorption were 1.5 decades off, mostly too high, which only just passes, but is no better than guessing one value for all. The 16 free-energy barriers to a first reaction on metals were 26% off, mostly too low, which misses (rev-vdW-DF2 was 26% off, mostly too low, and misses). The 14 free-energy barriers to a layer's decomposition on metals were 51% off, mostly too high, which misses, and is no better than guessing one value for all (rev-vdW-DF2 was 50% off, and misses). The worst was four times too high, in a perfect layer that left its fragments no free site, and 3 more layers gave no value. The 10 chances that a precursor reacts at a collision were 4.2 decades off, too high in 8, which misses, and is no better than guessing one value for all (rev-vdW-DF2 was 4.0 decades off, too high in 8, and misses). About half of those references are our estimates from the dose that saturates a face, whereas the calculation is for its best site. The 12 chances that H₂ or CH₄ reacts at a collision with a metal were 1.6 decades off, too high in 12, which passes (rev-vdW-DF2 was 1.0 decades off, too high in 10, and passes). The 43 full layers' densities were 27% off, which misses. On metals the outcome was right for 42 of 43 molecules that react on heating, and 18 of 27 that leave whole, which misses. Another 5 of its slowest cases hadn't ended. No rate was checked for a precursor of Mo, Ru or Hf, on a native oxide, or for any precursor on a layer. The SiOCH slab may not be in its lowest form. ", "definitions": "Energies are electronic ones, in eV, with no zero-point term. A binding energy, a top and a reaction energy count from the surface and the molecule apart, and are negative where they lie lower. A reaction's top is its highest saddle, or what stands in for one, and its products may lie higher still. Its barrier is that top above the whole molecule's bound state, as it's given. No barrier was searched between that state and the gas or a path's start, so the desorption barrier is taken as the binding's size. A reaction's values are those of the site where its path was followed, and its product may lie lower at another. A table of the fastest reaction's rates takes each method's own fastest at each temperature. But on a layer each reaction's way in from the gas was followed too, and gives the top where it's the harder step. A layer's loss counts from the intact layer, with any co-reactant apart. It's that of one of the better-held molecules, so a weaker one may go sooner, and the last ones later. A method that has no value for it is given r²SCAN+rVV10's in the fates. Those and the uptakes are a freshly dosed layer's, before any co-reactant. A star marks what is bound to the surface, and ·H a molecule or ligand that has taken up a hydrogen.", "rates": {"about": "Rates are by transition-state theory, from each named method's energies on r²SCAN+rVV10's structures, with a value for each temperature. The spread is the range of the methods' logarithms. rev-vdW-DF2 and optB88-vdW are close kin, so their agreement shows little. Gases are ideal, with their translation, rigid rotation, symmetry number and spin. Calculated vibrations are r²SCAN+rVV10's harmonic ones, of the whole molecule and of the surface's light atoms that it engages. A small imaginary one counts as real, and any under 50 cm⁻¹ is raised to that. Vibrations from the clean face are r²SCAN+rVV10's harmonic ones for the same sort of state without the inhibitor, so they leave out any entropy that crowding takes. Estimated vibrations come from a rule of ours, which turns a gas's rigid motions into soft vibrations and is fitted to calculated ones, so their prefactors are only typical ones. On 919 calculated states, most of them outside that fit, it misses the free energy's thermal part by 12% on average (about 13-fold in a rate at 280 °C), and by far more with bulky ligands, so it's shifted to match a like calculated state where there is one. Every site is taken to cover 0.2 nm², to match the calculated one, to ignore its neighbours and to trap each molecule that strikes it while it's empty. Desorption follows from that by detailed balance. “At once” marks a constant over kT/h, about 10¹³ s⁻¹, where this theory fails and no spread is given. A reaction's rate is how fast an unreacted site is converted for good, if that were its only reaction. A product can fall back until its by-product leaves, or until a further step uses it up, which is assumed to take a second. Only the time that a site spends unreacted is counted, so a rate can exceed that step's. A layer's group that leaves as a molecule counts as lost only once it's in the gas. An H atom that splits off an arriving molecule on a metal is assumed not to return. The rate includes the wait for a molecule, so it can't exceed the collisions, and methods that all reach that limit may still differ on the barrier. Tunnelling, other conformers and a weakly bound molecule's free gliding are left out, so the spread isn't the whole error. These are single steps on an ideal face, and not rates of growth.", "celsius": [150, 250, 350], "pressures_Pa": {"precursor": 10, "inhibitor": 100, "co-reactant": 100}}, "surfaces": {"Cu(111)": {"is": "bare Cu(111)", "work_function_eV": {"r²SCAN+rVV10": 4.93}}, "SiOCH": {"is": "methylated amorphous SiO₂ (a model of SiOCH), with 2.8 Si–CH₃ and 1.4 OH per nm²", "note": "This is one patch of 1.5 nm² of one glass, whose sites differ from each other and from other patches'. It has strained small rings, and hollows about 5 Å deep. Its methyls are all on top, where a real low-k film also has them inside, and often pores.", "slab's_band_edges_from_the_vacuum_eV": {"r²SCAN+rVV10": {"highest_filled": -7.73, "lowest_empty": -1.43}, "HSE06-D3(BJ)": {"highest_filled": -8.57, "lowest_empty": -1.24}}}}, "precursor_on_the_clean_surfaces": {"SiOCH": {"cell": "1.45 nm², 109 atoms before the gas, 1×1 k-points and 540 eV", "whole_molecule": {"held_by": "1 hydrogen bond between its N and the face's H", "shortest_distances_Å": {"its N to the face's H": 2.38}, "bader_charge_of_the_bound_molecule_e": 0.02, "binding_energy_eV": {"r²SCAN+rVV10": -0.51, "rev-vdW-DF2": -0.41, "optB88-vdW": -0.63, "HSE06-D3(BJ)": -0.57, "ωB97M-V": -0.54, "spread": "0.22 eV (43%)"}, "vibrations": "calculated", "desorption": {"log10_prefactor_per_second_at_250_C": 16.9, "log10_rate_constant_per_second": {"r²SCAN+rVV10": [12.1, 13.0, "at once"], "rev-vdW-DF2": ["at once", "at once", "at once"], "optB88-vdW": [10.7, 11.9, 12.7], "HSE06-D3(BJ)": [11.4, 12.5, "at once"], "ωB97M-V": [11.8, 12.8, "at once"]}}}, "fastest_reaction_by_r²SCAN+rVV10_at_250_C": {"equation": "Co(CO)₃(NO) → Co(CO)₂(NO)* + CO", "sort": "loss of its CO to the gas", "lengths_at_its_top_Å": {"Co–C, parting": 2.6, "Co–O, forming": 2.32}, "reaction_energy_with_the_by_product_in_the_gas_eV": {"r²SCAN+rVV10": 1.11, "rev-vdW-DF2": 1.11, "optB88-vdW": 0.93, "HSE06-D3(BJ)": 0.84, "ωB97M-V": 0.64, "spread": "0.47 eV (42%)"}, "desorption_barrier_of_the_by_product_eV": {"r²SCAN+rVV10": 0.38, "rev-vdW-DF2": 0.39, "optB88-vdW": 0.46, "HSE06-D3(BJ)": 0.42, "ωB97M-V": 0.35, "spread": "0.11 eV (29%)"}, "vibrations": "calculated", "log10_prefactor_per_second_at_250_C": 13.4}}}, "inhibitor_on_the_clean_surfaces": {"Cu(111)": {"cell": "0.88 nm², 64 atoms before the gas, 4×4 k-points and 510 eV", "whole_molecule": {"held_by": "1 bond between its S and the face's Cu", "shortest_distances_Å": {"its S to the face's Cu": 2.34}, "bader_charge_of_the_bound_molecule_e": 0.05, "binding_energy_eV": {"r²SCAN+rVV10": -1.14, "rev-vdW-DF2": -0.9, "optB88-vdW": -1.0, "spread": "0.24 eV (21%)"}, "vibrations": "calculated", "desorption": {"log10_prefactor_per_second_at_250_C": 17.3, "log10_rate_constant_per_second": {"r²SCAN+rVV10": [4.6, 7.0, 8.7], "rev-vdW-DF2": [7.4, 9.3, 10.6], "optB88-vdW": [6.3, 8.4, 9.9], "spread": [2.8, 2.3, 1.9]}}}, "fastest_reaction_by_r²SCAN+rVV10_at_250_C": {"equation": "BuSH → SBu* + H*, by S–H scission", "doubts": ["Some of these results are doubtful; see the notes after them."], "sort": "scission of its S–H bond", "lengths_at_its_top_Å": {"S–H, parting": 1.67}, "bader_charge_of_the_gas's_atoms_at_its_end_e": -0.68, "reaction_energy_eV": {"r²SCAN+rVV10": -1.89, "rev-vdW-DF2": -1.42, "optB88-vdW": -1.44, "spread": "0.47 eV (25%)"}, "vibrations": "calculated", "log10_prefactor_per_second_at_250_C": 13.1, "notes_on_the_results": {"doubts": ["Its reaction energy is that of a lower form of the product, to which no way was calculated."]}}, "other_reactions": [{"equation": "BuSH → SH* + C₄H₉*", "doubts": ["Some of these results are doubtful; see the notes after them."], "r²SCAN+rVV10": {"reaction_energy_eV": -1.34}, "notes_on_the_results": {"doubts": ["At 250 °C its product mostly falls back.", "Its reaction energy is that of a lower form of the product, to which no way was calculated."]}}]}, "SiOCH": {"cell": "1.45 nm², 109 atoms before the gas, 1×1 k-points and 540 eV", "whole_molecule": {"held_by": "1 hydrogen bond between its S and the face's H and 1 hydrogen bond between its H and the face's O", "shortest_distances_Å": {"its S to the face's H": 2.22, "its H to the face's O": 2.27}, "bader_charge_of_the_bound_molecule_e": 0.06, "binding_energy_eV": {"r²SCAN+rVV10": -0.76, "rev-vdW-DF2": -0.75, "optB88-vdW": -0.96, "HSE06-D3(BJ)": -0.87, "ωB97M-V": -0.77, "spread": "0.21 eV (28%)"}, "vibrations": "calculated", "desorption": {"log10_prefactor_per_second_at_250_C": 16.9, "log10_rate_constant_per_second": {"r²SCAN+rVV10": [9.3, 10.8, 11.7], "rev-vdW-DF2": [9.4, 10.8, 11.8], "optB88-vdW": [6.8, 8.8, 10.1], "HSE06-D3(BJ)": [7.9, 9.6, 10.8], "ωB97M-V": [9.1, 10.6, 11.6], "spread": [2.6, 2.0, 1.7]}}}, "fastest_reaction_by_r²SCAN+rVV10_at_250_C": {"equation": "OH* + BuSH → SBu* + H₂O", "sort": "condensation of its S–H with the face's O–H group", "lengths_at_its_top_Å": {"S–H, parting": 1.76, "Si–O, parting": 1.8, "H–O, forming": 1.11, "Si–S, forming": 2.4}, "reaction_energy_with_the_by_product_in_the_gas_eV": {"r²SCAN+rVV10": 0.29, "rev-vdW-DF2": 0.25, "optB88-vdW": 0.14, "HSE06-D3(BJ)": 0.13, "ωB97M-V": 0.24, "spread": "0.16 eV (55%)"}, "desorption_barrier_of_the_by_product_eV": {"r²SCAN+rVV10": 0.32, "rev-vdW-DF2": 0.26, "optB88-vdW": 0.31, "HSE06-D3(BJ)": 0.26, "ωB97M-V": 0.28, "spread": "0.06 eV (19%)"}, "vibrations": "calculated and estimated", "log10_prefactor_per_second_at_250_C": 11.5}, "other_reactions": [{"equation": "BuSH → SBu* + H*, by S–H scission, opening one of the face's Si–O bonds", "r²SCAN+rVV10": {"reaction_energy_eV": -0.4}, "notes_on_the_results": {"doubts": ["At 250 °C its product mostly falls back."]}}]}}, "inhibitor_layers": {"Cu(111)": {"form": "a layer of C₄H₉S from BuSH, held by S–Cu bonds (BuSH → C₄H₉S* + ½ H₂)", "molecules_in_the_cell": 9, "molecules_per_nm2": 6.1, "height_Å": 7.9, "bonds_to_the_face": {"S–Cu": {"for_each_molecule": 3.0, "mean_Å": 2.31}}, "share_of_the_face_hidden_from_above": 0.97, "widest_opening_from_above_Å": 0.4, "widest_opening_with_one_missing_Å": 2.2, "energy_of_adding_the_first_eV": {"r²SCAN+rVV10": -1.59, "rev-vdW-DF2": -1.2, "optB88-vdW": -1.23, "spread": "0.39 eV (25%)"}, "loss_by_heat": {"equation": "C₄H₉S* → C₄H₉* + S*", "doubts": ["Some of these results are doubtful; see the notes after them."], "reaction_energy_eV": {"r²SCAN+rVV10": 1.39, "rev-vdW-DF2": 1.29, "optB88-vdW": 1.25, "spread": "0.14 eV (10%)"}, "vibrations": "calculated and estimated", "log10_rate_of_crossing_its_top_per_molecule_per_second": {"r²SCAN+rVV10": [-5.1, -1.6, 0.7], "rev-vdW-DF2": [-3.7, -0.5, 1.7], "optB88-vdW": [-3.4, -0.3, 1.9], "spread": [1.7, 1.3, 1.2]}, "notes_on_the_results": {"doubts": ["By r²SCAN+rVV10 at 250 °C its product mostly falls back, so its rate of crossing is an upper limit on its decomposing by this path.", "In C₄H₉S* → C₄H₉* + S* nothing was followed to the gas. Its products lie where the path ended, which may be far above their lowest places. So the molecule may decompose nearly as fast as it crosses that top."]}}, "loss_by_H₂": {"equation": "C₄H₉S* + H₂ → BuSH + H*", "reaction_energy_with_the_by_product_in_the_gas_eV": {"r²SCAN+rVV10": 1.69, "rev-vdW-DF2": 1.47, "optB88-vdW": 1.7, "spread": "0.23 eV (14%)"}, "the_same_with_the_product_settled_to_a_lower_form_which_the_rates_do_not_use_eV": {"r²SCAN+rVV10": 1.4, "rev-vdW-DF2": 1.22, "optB88-vdW": 1.45, "spread": "0.23 eV (16%)"}, "vibrations": "calculated", "notes_on_the_results": {"doubts": ["This is of H₂'s binding. No bound state of the whole molecule was found."]}}}, "SiOCH": {"no_layer": "No layer was built, since by r²SCAN+rVV10 the whole molecule leaves within a second even at 100 °C, and no reaction that was found would leave a lasting product within an hour at 1 kPa and up to 400 °C."}}, "precursor_on_a_full_layer": {"Cu(111)": {"note": "These take the layer as given, though r²SCAN+rVV10 doesn't show it to stay at 350 °C.", "cell": "1.48 nm², with 234 atoms in the slab and its layer, 2×2 k-points and a cutoff of 540 eV", "not_searched": ["The clean face's reaction Co(CO)₃(NO) → O* + C₃CoNO₃* wasn't searched here."], "whole_molecule": {"held_by": "no bond or hydrogen bond, going by distances", "shortest_distances_Å": {"its O to an inhibitor's H": 2.78}, "height_of_its_Co_above_the_undisturbed_layer's_highest_heavy_atom_Å": 3.8, "bader_charge_of_the_bound_molecule_e": -0.11, "binding_energy_eV": {"r²SCAN+rVV10": -0.31, "rev-vdW-DF2": -0.29, "optB88-vdW": -0.44, "spread": "0.15 eV (48%)"}, "vibrations": "estimated", "desorption": {"log10_rate_constant_per_second": {"r²SCAN+rVV10": ["at once", "at once", "at once"], "rev-vdW-DF2": ["at once", "at once", "at once"], "optB88-vdW": [12.8, "at once", "at once"]}}}}}, "precursor_on_a_layer_with_one_molecule_missing": {"Cu(111)": {"note": "These take the layer as given, though r²SCAN+rVV10 doesn't show it to stay at 350 °C.", "cell": "1.48 nm², with 220 atoms in the slab and its layer, 2×2 k-points and a cutoff of 540 eV", "not_searched": ["The clean face's reaction Co(CO)₃(NO) → O* + C₃CoNO₃* wasn't searched here."], "whole_molecule": {"held_by": "no bond or hydrogen bond, going by distances", "shortest_distances_Å": {"its O to an inhibitor's H": 2.65}, "height_of_its_Co_above_the_undisturbed_layer's_highest_heavy_atom_Å": 1.5, "bader_charge_of_the_bound_molecule_e": -0.09, "binding_energy_eV": {"r²SCAN+rVV10": -0.49, "rev-vdW-DF2": -0.41, "optB88-vdW": -0.64, "spread": "0.23 eV (47%)"}, "vibrations": "estimated", "desorption": {"log10_rate_constant_per_second": {"r²SCAN+rVV10": [12.3, "at once", "at once"], "rev-vdW-DF2": ["at once", "at once", "at once"], "optB88-vdW": [10.4, 11.6, 12.4]}}}, "fastest_reaction_by_r²SCAN+rVV10_at_250_C": {"equation": "[C₄H₉S]* + Co(CO)₃(NO) → [C₄H₉S]Co(CO)₂(NO)* + CO, where the inhibitor's group is in square brackets", "sort": "an attack at a lone pair of the inhibitor's S", "lengths_at_its_top_Å": {"Co–C, parting": 2.44, "Co–S, forming": 2.35}, "reaction_energy_with_the_by_product_in_the_gas_eV": {"r²SCAN+rVV10": 0.59, "rev-vdW-DF2": 0.94, "optB88-vdW": 0.8, "spread": "0.35 eV (59%)"}, "desorption_barrier_of_the_by_product_eV": "The products lie under 0.1 eV higher apart than where the path ended, which may be a strained state.", "vibrations": "estimated", "log10_prefactor_per_second_at_250_C": 12.5}, "other_reactions": [{"equation": "Co(CO)₃(NO) → Co(CO)₃* + NO*", "r²SCAN+rVV10": {"reaction_energy_eV": 0.8}, "notes_on_the_results": {"doubts": ["It rises to its products, with no saddle.", "At 250 °C its product mostly falls back."]}}]}}, "comparison": {"about": "These are calculated steps on ideal slabs, and no forecast of whether or where a film grows, even where the methods agree. A rule that we built on such steps called 22 of 50 published cases of selective deposition rightly (44%), where always saying “no selectivity” gets 25. What follows comes from the same states as the rates above. The precursor's uptake is how often an empty site gains it for at least a second. Where the bound molecule stays that long, every collision is assumed to count, less any that a calculated saddle before that state turns back. Otherwise it's the collisions times the chance of its likeliest reaction that leaves its central atom there. It has a range where a product can fall back or carry that atom off, or where the whole molecule, if it ignored its neighbours, would fill most sites but leaves within a second, as the further step that uses that state up takes a second or no time. Where r²SCAN+rVV10 has a by-product leave within that second, its calculated exit is the further step, and gives no range. By our own criterion the inhibitor stays where a lone molecule takes the layer's form within 100 s at 100 Pa, and then can't return to the gas within a second. A form that loses an H to a metal, or an acidic one to a bare metallic nitride's N or a metal's adsorbed O (whose hop to the metal is assumed), stays instead unless it's over 0.2 eV uphill in free energy, with that H adsorbed or gone as H₂ at 0.1 Pa, and always where we lack the H's energy. The layer is then taken to be complete, unless heat removes one of its molecules, or takes one over the top of a scission on a metal (other than a β hydrogen's), within a second, which may only thin it, and the precursor then has no rate. Nor has it where a form that wouldn't last crosses such a top, or loses one of two fragments other than H, sooner than it returns to the gas. Otherwise, where no form stays the surface is taken to be clean, though a few molecules may still break there, and where only another form does, whose layer wasn't calculated, the precursor has no rate. A layer is full by our own cut-off on what a further molecule gains, and a missing molecule's site is as it was before the inhibitor came. Further bonds, cross-links and reactions of a molecule's leftover ligands are left out, and only a few sorts of loss were searched. A form that has given off a by-product is assumed not to return, though on a hydroxylated oxide it might, by taking a neighbouring OH's proton.", "the_inhibitor's_fate": {"Cu(111)": {"r²SCAN+rVV10": ["stays", "stays", "may decompose"], "rev-vdW-DF2": ["stays", "stays", "may decompose"], "optB88-vdW": ["stays", "stays", "thins or decomposes"]}, "SiOCH": {"r²SCAN+rVV10": ["reacts too slowly to stay", "reacts too slowly to stay", "reacts too slowly to stay"], "rev-vdW-DF2": ["reacts too slowly to stay", "reacts too slowly to stay", "reacts too slowly to stay"], "optB88-vdW": ["reacts too slowly to stay", "reacts too slowly to stay", "reacts too slowly to stay"], "HSE06-D3(BJ)": ["reacts too slowly to stay", "reacts too slowly to stay", "reacts too slowly to stay"], "ωB97M-V": ["reacts too slowly to stay", "reacts too slowly to stay", "reacts too slowly to stay"]}}, "log10_of_the_precursor's_uptake_on_Cu(111)_over_that_on_SiOCH": {"without the inhibitor": {"r²SCAN+rVV10": [16.6, "12.8 to 14.1", "10.1 to 12.4"], "rev-vdW-DF2": ["12.8 to 16.5", "7.8 to 13.4", "4.4 to 11.2"], "optB88-vdW": ["10.3 to 13.8", "5.8 to 11.3", "2.7 to 9.4"], "spread": [6.3, 7.0, 7.4]}}, "at_250_C": {"the inhibitor": "By r²SCAN+rVV10, on Cu(111) the inhibitor stays, and on SiOCH it reacts too slowly to stay. On Cu(111) heat breaks up a better-held molecule of the layer in very roughly 10^2 s (C₄H₉S* → C₄H₉* + S*, +1.4 eV), though its fragments lie so high, where its path ended, that they would nearly always rejoin. What that leaves can differ from the calculated gap.", "without the inhibitor": "By r²SCAN+rVV10, on Cu(111) the precursor is taken up by reacting (Co(CO)₃(NO) → O* + C₃CoNO₃*), at about 10^3 s⁻¹, or at about 10^4 s⁻¹ if the product of another path (Co(CO)₃(NO) → Co(CO)₂(NO)* + CO*), which can fall back, is used up at once. On SiOCH the precursor is taken up by reacting (Co(CO)₃(NO) → Co(CO)₂(NO)* + CO), at about 10^-10 s⁻¹. Its calculated uptake is at least tenfold faster on Cu(111) by all 3 methods."}}, "run_times": {"about": "Measured hours of all the calculations that this pair draws on, most of which other records share. A card is a GPU.", "programs": ["dft", "dft", "PET-MAD-S 1.6.0", "dft-python", "simple-dftd3 1.7"], "r²SCAN+rVV10": {"core_hours": 2129.38}, "rev-vdW-DF2": {"core_hours": 236.04}, "optB88-vdW": {"core_hours": 267.79}, "HSE06-D3(BJ)": {"core_hours": 18.25, "card_hours": 0.04}, "ωB97M-V": {"core_hours": 32.59, "card_hours": 0.08}, "searches, and other runs": {"core_hours": 885.77, "card_hours": 0.21}}}